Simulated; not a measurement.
{"formula": "Ba2LaAg5O6", "space_group": "C2/m", "property": "electric field gradients and quadrupole couplings", "method": {"name": "r²SCAN", "program": "dft", "known_error": "In our tests on 74 crystals, 83 quadrupole couplings of various elements lay typically 10% from the measured ones, and within 25% four times in five, though small ones can be far off."}, "notes": ["The gradients are for atoms at rest. Vzz is the tensor's principal value of largest size. A coupling is the size of eQVzz/h, for the isotope's tabulated quadrupole moment Q (Stone, IAEA, INDC(NDS)-0833, 2021). A site's number counts its element's sites in the structure's order.", "The remaining notes are on the crystal's structure and ground state.", "r²SCAN puts Cu's and Ag's filled d levels too high, so such a compound's gap is typically 0.8 to 1.5 eV too narrow, and can close."], "caution": "Some of these results are doubtful; see the notes after them.", "structure": {"cell": {"a": 12.708, "b": 3.675, "c": 10.502, "beta": 103.43}, "sites": [["Ag", "2a", 0, 0, 0], ["Ag", "4i", 0.0208, 0, 0.7547], ["Ag", "4i", 0.3405, 0, 0.0597], ["Ba", "4i", 0.276, 0, 0.6986], ["La", "2d", 0, 0.5, 0.5], ["O", "4i", 0.1105, 0, 0.4394], ["O", "4i", 0.1548, 0, 0.1088], ["O", "4i", 0.3756, 0, 0.2887]], "relaxed_in": "r²SCAN", "starting_structure": "a calculated one from the Open Quantum Materials Database"}, "values": {"sites": {"Ag1": {"Vzz_1e21_V_per_m2": -15.2, "asymmetry": 0.11}, "Ag2": {"Vzz_1e21_V_per_m2": 4.23, "asymmetry": 0.68}, "Ag3": {"Vzz_1e21_V_per_m2": -6.37, "asymmetry": 0.27}, "Ba": {"Vzz_1e21_V_per_m2": -3.52, "asymmetry": 0.76, "isotope": "137Ba", "quadrupole_coupling_size_MHz": 20.1, "highest_NQR_line_MHz": 11.0}, "La": {"Vzz_1e21_V_per_m2": 8.86, "asymmetry": 0.19, "Vzz_axis": "at 72° to its shortest bond (to O)", "isotope": "139La", "quadrupole_coupling_size_MHz": 44.1, "highest_NQR_line_MHz": 9.42}, "O1": {"Vzz_1e21_V_per_m2": 5.57, "asymmetry": 0.08, "isotope": "17O", "quadrupole_coupling_size_MHz": 3.45, "highest_NQR_line_MHz": 1.03}, "O2": {"Vzz_1e21_V_per_m2": -5.78, "asymmetry": 0.9, "isotope": "17O", "quadrupole_coupling_size_MHz": 3.58, "highest_NQR_line_MHz": 0.961}, "O3": {"Vzz_1e21_V_per_m2": 5.45, "asymmetry": 0.91, "isotope": "17O", "quadrupole_coupling_size_MHz": 3.37, "highest_NQR_line_MHz": 0.906}}}, "ground_state": {"method": "r²SCAN", "program": "dft", "energy_above_hull_meV_per_atom": 91, "magnetic_order": "none"}, "notes_on_the_results": {"notes": ["Where the asymmetry is near 1, Vzz's sign and axis say little."]}, "run_times": {"this_property": ["r²SCAN single point with electric field gradients (14 atoms, 160 k-points): 27 s on 4 vCPUs (AMD EPYC)."]}}